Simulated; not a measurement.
{"formula": "Y5RuPd4", "space_group": "P4/mmm", "property": "orbital make-up of the electronic states", "method": {"name": "r²SCAN, with Löwdin's projections of the states", "program": "our DFT code", "known_error": "In our tests on 61 crystals, our DFT code and VASP agreed within 0.05 eV on a centre and 1 point on a share nine times in ten, but another choice of orbitals often changes a share by 10 to 60% of itself, and typically moves a centre by 0.1 eV, or by 0.3 for an early metal's d and 0.7 for a metal's p."}, "notes": ["Our DFT code projects the states on free atoms' orbitals, made orthogonal by Löwdin's method, and our own script averages over energy, so counts and shares are approximate.", "A shell's centre is the mean energy of the middle 80% of its filled states, over all its element's atoms, and its marks are the means around their 10% and 90% points. Its count includes its share of the bonds, so a formally empty shell has one too.", "Energies are from the Fermi level, and states are counted down to −12 eV, or −17 for Y 4d. A shell may have gaps between its marks, so its centre is a mean and needn't be a level. Weight in a distant band can pull a mark far out, and the centre too.", "Densities of states are of both spins, and are converged to about 5%, except beside narrow peaks and in dips. Those at the Fermi level are averaged over about 0.1 eV, so beside a steep edge they take in its tail.", "The rest of the states lies in shells that aren't named, such as most elements' outer s, or in no orbital, as between the atoms. Most metals' empty p shells aren't projected on, so their neighbours' counts and shares take in part of that weight.", "The d shell of Y is wide enough to take in part of the neighbours' states, so its weight in the filled states and at the Fermi level can be too high."], "values": {"filled_shells": {"Y 4d": {"electrons_per_atom": 2.0, "centre_eV": -2.37, "lower_mark_eV": -4.2, "upper_mark_eV": -0.4}, "Ru 4d": {"electrons_per_atom": 7.5, "centre_eV": -1.78, "lower_mark_eV": -2.9, "upper_mark_eV": -1.0}, "Pd 4d": {"electrons_per_atom": 9.3, "centre_eV": -3.43, "lower_mark_eV": -4.1, "upper_mark_eV": -2.4}}, "states_at_the_fermi_level_per_eV_per_atom": 0.47, "mean_states_per_eV_per_atom_in_ranges_from_the_fermi_level": {"−1.5 to 0 eV": 0.61, "−0.3 to 0 eV": 0.44, "0 to 0.3 eV": 0.5, "0 to 1.5 eV": 0.8}, "shares_at_the_fermi_level_percent": {"Y 4d": 56, "Pd 4d": 12, "Ru 4d": 6, "the rest": 26}, "states_at_the_fermi_level_per_eV_per_atom_of_its_element": {"Y 4d": 0.53, "Ru 4d": 0.27, "Pd 4d": 0.14}}, "structure": {"cell": {"a": 3.463, "c": 17.511}, "sites": [["Y", "1a", 0, 0, 0], ["Y", "2g", 0, 0, 0.2022], ["Y", "2g", 0, 0, 0.4058], ["Ru", "1d", 0.5, 0.5, 0.5], ["Pd", "2h", 0.5, 0.5, 0.1017], ["Pd", "2h", 0.5, 0.5, 0.3013]], "relaxed_in": "r²SCAN", "starting_structure": "a calculated one from the Alexandria database"}, "ground_state": {"method": "r²SCAN", "program": "our DFT code", "energy_above_hull_meV_per_atom": 19, "magnetic_order": "none"}, "notes_on_the_results": {"notes": ["Within 1.5 eV of the Fermi level the density of states, per eV and atom and averaged over about 0.1 eV, is highest (1.21) at the upper end of that range. Within 1.5 eV of the Fermi level it is lowest (0.43) at −0.25 eV."]}, "run_times": {"this_property": ["Our DFT code, r²SCAN single point with density of states (10 atoms, 300 k-points, 1,444-point k-mesh for the density of states): 22 s on 16 vCPUs (AMD EPYC)."]}}